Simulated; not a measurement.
{"formula": "LuBi3O4Cl4", "space_group": "Amm2", "property": "effective masses", "method": {"name": "r²SCAN+rVV10 without spin–orbit coupling or phonons, as the bare bands' conductivity masses, averaged over each edge's carriers at 300 K", "program": "The DFT code and BoltzTraP2 26.3.1", "known_error": "Without spin–orbit coupling, masses in compounds of Tl, Pb, Bi, Po or At can be far off, and in our tests on two lead chalcogenides were about four times the measured ones or more."}, "notes": ["The layers lie in the ab plane.", "A carrier's mass is the harmonic mean over directions.", "The distance to the next band is the least at one k-point, among the states within 0.1 eV of the edge.", "Spin–orbit coupling on its heavy atoms can change the masses markedly.", "r²SCAN puts lutetium's filled 4f level too high, so it may form the valence top here or mix into it, where a real crystal's doesn't.", "Values are capped at 50 mₑ. A heavier mass is only rough, and the interpolation's noise can make it far too light.", "Coordinates of k are in the reciprocal axes of the conventional cell.", "The remaining notes are on the crystal's structure and ground state.", "Without spin–orbit coupling, a wide gap in r²SCAN+rVV10 of an oxide of Bi is typically within about 10% of the measured edge of absorption.", "With spin–orbit coupling a gap in r²SCAN+rVV10 is usually too narrow, so it needn't be nearer the real one than the gap without."], "values": {"electron_mass_mₑ": 0.36, "electron_masses_by_direction_mₑ": {"along b": 0.31, "along a": 0.31, "along c": 0.48}, "electron_mass_within_layers_mₑ": 0.31, "electron_density_of_states_mass_mₑ": 0.35, "effective_density_of_conduction_states_at_300_K_per_cm3": 5.3e+18, "conduction_bottom_at": "zone-boundary point k = (0, 0, 1)", "distance_to_the_next_conduction_band_eV": 1.03, "hole_mass_mₑ": 1.3, "hole_masses_by_direction_mₑ": {"along a": 0.69, "along b": 1.3, "along c": "over 50"}, "hole_mass_within_layers_mₑ": 0.9, "hole_density_of_states_mass_mₑ": 3.3, "effective_density_of_valence_states_at_300_K_per_cm3": 1.5e+20, "valence_top_at": "zone-boundary point k = (0, 0, 1)", "distance_to_the_next_valence_band_eV": 0.21}, "structure": {"cell": {"a": 3.809, "b": 7.727, "c": 14.831}, "sites": [["Lu", "2a", 0, 0, 0], ["Bi", "2a", 0, 0, 0.4967], ["Bi", "4e", 0.5, 0.2467, 0.164], ["O", "2b", 0.5, 0, 0.0814], ["O", "2b", 0.5, 0, 0.5781], ["O", "4d", 0, 0.25, 0.0778], ["Cl", "2a", 0, 0, 0.2611], ["Cl", "2a", 0, 0, 0.7539], ["Cl", "4e", 0.5, 0.2184, 0.9097]], "relaxed_in": "r²SCAN+rVV10", "starting_structure": "a calculated one, made by putting other elements into a structure from the Materials Project or the Crystallography Open Database and relaxing it with the learned potential PET-OMat"}, "ground_state": {"method": "r²SCAN+rVV10", "program": "dft", "energy_above_hull_meV_per_atom": 7, "magnetic_order": "none"}, "notes_on_the_results": {"notes": ["Holes, whose edge lies at the zone-boundary point k = (0, 0, 1): 0.69 mₑ along a, 1.30 along b and 57 along c, with a harmonic mean of 1.34. Within the layers the mass runs from 0.69 mₑ along a to 1.30 along b, with a harmonic mean of 0.90. Their density-of-states mass, with all bands and valleys, is 3.31 mₑ. At the edge's own wavevector, the next band lies 0.32 eV lower. Among the states within 0.1 eV of the edge, that vertical distance falls to about 0.21 eV."]}, "run_times": {"this_property": ["r²SCAN+rVV10 single point with band energies, 6 runs (12 atoms, 54 k-points): from 5 s (bands at 56 k-points) to 32 s (bands at 320 k-points) on 16 vCPUs, summing to 1.9 min.", "BoltzTraP2, band interpolation and Boltzmann transport (12 atoms, 4 bands, 617 irreducible k-points): 30 s on 4 vCPUs (AMD EPYC).", "Together these used 33 vCPU-minutes."]}}